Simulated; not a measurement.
{"material": "amorphous SiO₂/largely crystalline HfO₂ with an oxide layer of 50% Bi and 50% Sn, at 3.6×10¹⁴ cations/cm²", "family": "thinner and thicker dipole layers between amorphous silica and largely crystalline hafnia", "design": {"dopant": "Bi", "codopant": "Sn", "share": 50, "cations": 4}, "added_cations_1e14_per_cm2": {"Bi": 1.81, "Sn": 1.81}, "method": "Learned potentials made this structure. NEP89 quenched the two films, and PET-MAD relaxed them, and then, with every mass set to 25 u, melted the middle of the stack at 5000 K, held it at 3200 K for 4.5 ps, cooled it to 1400 K in 9 ps and then to 100 K, and relaxed it. r²SCAN at 500 eV (PAW, Γ point, dipole correction) then relaxed it for up to 12 steps, towards 0.12 eV/Å. Atoms tagged 0 stayed where the potentials put them, and those tagged 2 moved as one body. The undoped stacks' and crystalline oxides' values were calculated beforehand in the DFT code, with the same PAW files. A threshold shift is the vacuum step of a blank, which is the same stack with a layer of HfO₂, less this stack's. The blank's layer has as many cations as this one. What HSE06 adds to the blank is taken from a blank with eight. No cell was tested for whether bonds still join the silica to the hafnia.", "check_against_measurements": "At this dose the method failed its check. With La, Al and Y, mean shifts from the blank were 0.165 V off, where predicting no shift gives 0.166, though the three came out in the measured order. From the stack with no layer, which wasn't the check's zero, they were 0.05 V off. The measured values were interpolated or scaled from other doses, and the other elements and quantities are unchecked at this one. No measured shift was compared for Bi. No measured shift was compared for Sn.", "limits": "There is no silicon channel, gate metal or fixed charge, and the layer was put at the interface by hand. The potentials have no explicit long-range electrostatics. PET-MAD's energies favour large dipoles more than r²SCAN's do, so it probably exaggerates differences between layers. The slab's free faces can set its gap. The melt's height is fixed by an assumed volume for each oxide, which the added thickness mostly repeats.", "note": "This is one small glass. Its step scatters from glass to glass by 0.6 to 1.2 V, depending on the layer, so only the mean of many is a prediction. A state's shares are as the DFT code divides it among the atoms, and another division would give other shares.", "zero_of_the_shifts": "The blank only adds HfO₂ to HfO₂, which should shift nothing, yet its vacuum step lies 0.21 ± 0.05 V from that of the stack with no layer, for an unknown cause. So the zero of these shifts is unsure by about that much, and those from the blank were mostly more negative than the measured ones. This layer's mean shift is negative from the blank and positive from the stack with no layer, so the calculation doesn't show which way it moves a threshold.", "threshold_shift_of_all_cells_V": {"mean": -0.192, "standard_error": 0.061, "cells": 123, "mean_from_the_stack_with_no_layer": 0.01}, "r2SCAN": {"vacuum_step_hafnia_less_silica_eV": -1.474, "slab_gap_eV": 2.412, "highest_filled_state_shares": {"O": 0.91, "Si": 0.01, "Hf": 0.02, "Sn": 0.01, "Bi": 0.05}, "lowest_empty_state_shares": {"O": 0.54, "Si": 0.01, "Hf": 0.03, "Sn": 0.4, "Bi": 0.02}, "threshold_shift_V": -0.606, "largest_force_left_eV_per_angstrom": 0.098, "dopants": {"Bi": {"effective_coordination_number": 3.77, "oxygen_bond_angstrom": 2.174, "share_of_its_oxygens_on_Si": 0.38, "share_of_its_oxygens_on_Hf": 0.62}, "Sn": {"effective_coordination_number": 4.34, "oxygen_bond_angstrom": 2.004, "share_of_its_oxygens_on_Si": 0.33, "share_of_its_oxygens_on_Hf": 0.67}}, "Si_O_Si_bridges": 44, "oxygens_on_one_Si": 8, "O_O_bonds": 0}, "structure_from_the_learned_potentials": {"cell_angstrom": [10.5, 10.5, 28.0], "elements": "O O O O O Si O Si O O O O Si O Si O Si O Si O O O O Si O Si Si Si O Si O O O Si O Si Si O Si Si O O Si O O Si O Si O O O O O O O Si Si O O O O Si O O O O O O Si O O Si O Hf O O O O Hf Hf O O Hf O O Hf O O Hf O Hf O O O O O Hf O Hf O O O O O O O Hf O O O Hf Hf Hf O O Hf O Hf Hf O O O Hf Hf Hf O O O O O O Hf Hf Hf O O Hf O O O O O O Hf O O Sn O Bi O O Sn Bi O O", "tags": "00010111010101100110000000010110111000000010110111001100010111111011110112222121121122112121222212112222122121122112121222111122211211121111121211111111111", "positions_angstrom": [[1.98, 3.914, 7.899], [7.871, 2.614, 8.017], [5.545, 5.747, 6.521], [4.485, 7.82, 10.09], [4.013, 0.08, 5.941], [2.291, 1.811, 11.881], [3.426, 5.003, 10.484], [1.964, 4.856, 11.215], [9.98, 6.447, 5.14], [8.518, 5.423, 15.709], [4.756, 4.007, 8.289], [8.015, 7.67, 14.548], [0.583, 4.335, 8.629], [6.246, 7.063, 12.182], [3.787, 8.624, 11.382], [0.914, 9.46, 8.879], [7.845, 2.907, 6.402], [1.473, 1.027, 12.987], [2.061, 0.019, 9.494], [8.814, 4.104, 5.881], [8.344, 1.584, 5.567], [6.611, 7.559, 8.198], [1.002, 4.284, 5.486], [5.262, 9.753, 6.557], [1.362, 9.98, 6.365], [8.335, 0.04, 6.089], [10.143, 5.045, 5.98], [8.09, 1.894, 11.512], [5.351, 8.254, 5.934], [7.457, 6.141, 14.722], [9.126, 1.515, 12.644], [2.798, 0.661, 8.193], [1.871, 3.394, 11.904], [6.551, 8.644, 11.807], [3.871, 1.757, 12.378], [9.176, 7.733, 5.778], [5.084, 4.227, 6.719], [10.095, 8.07, 7.075], [2.203, 3.553, 6.311], [0.196, 9.522, 7.43], [6.27, 3.27, 6.152], [4.989, 9.603, 8.144], [5.174, 2.612, 11.969], [9.394, 0.018, 7.344], [8.478, 1.082, 10.108], [4.788, 4.33, 9.865], [2.123, 1.965, 6.006], [1.641, 7.203, 13.343], [5.075, 9.311, 12.15], [6.051, 5.186, 10.51], [6.756, 10.362, 6.428], [8.835, 9.25, 5.16], [2.922, 7.939, 12.566], [6.781, 8.971, 10.239], [10.26, 2.956, 8.802], [2.582, 0.539, 6.594], [6.294, 7.138, 6.651], [2.883, 9.67, 10.581], [7.734, 7.048, 5.97], [1.9, 6.765, 14.897], [8.328, 3.343, 10.697], [6.269, 5.408, 12.142], [7.423, 5.23, 13.315], [1.545, 5.866, 12.397], [1.779, 1.343, 10.394], [10.331, 5.324, 7.582], [4.976, 2.815, 10.388], [0.859, 5.039, 10.04], [8.789, 2.506, 9.324], [5.286, 4.121, 12.67], [3.7, 4.014, 5.903], [5.673, 8.491, 9.154], [6.594, 1.841, 12.202], [1.806, 7.27, 21.333], [5.304, 0.586, 22.86], [0.056, 0.9, 21.034], [5.303, 3.394, 22.798], [6.151, 3.993, 16.757], [8.807, 2.019, 21.328], [5.153, 0.754, 17.566], [3.566, 2.15, 17.329], [1.804, 0.587, 22.856], [3.735, 3.587, 18.715], [5.284, 10.025, 19.16], [5.308, 8.647, 22.807], [5.307, 7.271, 21.337], [0.482, 5.109, 17.661], [1.825, 10.117, 19.234], [3.557, 9.935, 22.432], [1.829, 7.523, 18.99], [0.058, 9.937, 22.43], [7.127, 1.633, 17.384], [3.556, 0.901, 21.04], [8.806, 5.834, 22.858], [5.301, 5.833, 22.86], [7.06, 8.679, 20.855], [1.864, 0.937, 17.754], [0.056, 6.153, 21.038], [9.129, 0.68, 16.71], [5.216, 7.447, 19.152], [1.804, 5.833, 22.854], [3.556, 6.154, 21.038], [1.802, 3.394, 22.793], [7.055, 6.154, 21.045], [7.727, 9.376, 12.625], [3.549, 3.423, 20.843], [0.053, 4.683, 22.423], [3.409, 10.176, 17.209], [0.056, 8.674, 20.852], [3.288, 5.047, 17.423], [10.387, 3.453, 18.69], [3.552, 4.684, 22.424], [5.305, 2.019, 21.331], [8.812, 2.238, 19.24], [3.707, 7.497, 17.074], [7.057, 9.937, 22.436], [5.297, 2.206, 19.184], [1.805, 2.018, 21.324], [6.999, 8.683, 18.707], [1.809, 8.645, 22.802], [8.805, 3.395, 22.797], [0.051, 3.425, 20.84], [1.889, 6.523, 16.914], [5.268, 6.117, 17.316], [0.079, 8.863, 18.698], [8.647, 9.873, 18.28], [7.054, 3.428, 20.845], [7.056, 0.904, 21.047], [8.808, 8.646, 22.81], [10.263, 0.261, 14.842], [8.012, 10.078, 15.33], [7.054, 4.684, 22.429], [7.036, 3.336, 18.692], [3.586, 8.788, 18.73], [8.946, 7.514, 19.22], [8.811, 0.588, 22.857], [9.074, 6.222, 17.451], [1.8, 2.562, 19.17], [5.453, 4.755, 18.909], [8.616, 4.626, 18.579], [0.153, 2.145, 17.178], [3.565, 8.677, 20.85], [0.054, 7.582, 17.055], [8.807, 7.273, 21.338], [0.286, 8.111, 13.248], [5.939, 6.326, 15.329], [6.737, 2.568, 15.536], [6.062, 9.403, 16.997], [6.115, 9.287, 14.935], [5.484, 1.054, 15.351], [8.631, 2.348, 15.365], [9.284, 9.198, 13.943], [0.025, 2.192, 13.999], [0.379, 10.176, 17.183], [7.149, 6.989, 17.551]]}, "structure_after_r2SCAN": {"cell_angstrom": [10.5, 10.5, 28.0], "elements": "O O O O O Si O Si O O O O Si O Si O Si O Si O O O O Si O Si Si Si O Si O O O Si O Si Si O Si Si O O Si O O Si O Si O O O O O O O Si Si O O O O Si O O O O O O Si O O Si O Hf O O O O Hf Hf O O Hf O O Hf O O Hf O Hf O O O O O Hf O Hf O O O O O O O Hf O O O Hf Hf Hf O O Hf O Hf Hf O O O Hf Hf Hf O O O O O O Hf Hf Hf O O Hf O O O O O O Hf O O Sn O Bi O O Sn Bi O O", "tags": "00010111010101100110000000010110111000000010110111001100010111111011110112222121121122112121222212112222122121122112121222111122211211121111121211111111111", "positions_angstrom": [[1.98, 3.914, 7.899], [7.871, 2.614, 8.017], [5.545, 5.747, 6.521], [4.564, 7.812, 10.095], [4.013, 0.08, 5.941], [2.368, 1.796, 11.895], [3.483, 4.849, 10.468], [2.018, 4.77, 11.174], [9.98, 6.447, 5.14], [8.811, 5.034, 15.377], [4.756, 4.007, 8.289], [8.224, 7.377, 14.415], [0.583, 4.335, 8.629], [6.341, 7.085, 12.129], [3.883, 8.626, 11.382], [0.914, 9.46, 8.879], [7.845, 2.907, 6.402], [1.659, 0.962, 13.035], [2.089, -0.012, 9.5], [8.814, 4.104, 5.881], [8.344, 1.584, 5.567], [6.611, 7.559, 8.198], [1.002, 4.284, 5.486], [5.262, 9.753, 6.557], [1.362, 9.98, 6.365], [8.335, 0.04, 6.089], [10.143, 5.045, 5.98], [8.202, 2.058, 11.594], [5.351, 8.254, 5.934], [7.726, 5.809, 14.474], [9.275, 1.76, 12.701], [2.798, 0.661, 8.193], [1.85, 3.346, 11.92], [6.657, 8.664, 11.727], [3.97, 1.86, 12.329], [9.176, 7.733, 5.778], [5.084, 4.227, 6.719], [10.095, 8.07, 7.075], [2.203, 3.553, 6.311], [0.196, 9.522, 7.43], [6.27, 3.27, 6.152], [4.989, 9.603, 8.144], [5.29, 2.702, 11.981], [9.394, 0.018, 7.344], [8.505, 1.164, 10.213], [4.882, 4.296, 9.845], [2.123, 1.965, 6.006], [1.831, 7.094, 13.304], [5.19, 9.346, 12.097], [6.109, 5.257, 10.378], [6.756, 10.362, 6.428], [8.835, 9.25, 5.16], [3.105, 7.893, 12.59], [6.85, 9.026, 10.169], [10.26, 2.956, 8.802], [2.582, 0.539, 6.594], [6.294, 7.138, 6.651], [2.916, 9.609, 10.568], [7.734, 7.048, 5.97], [2.108, 6.504, 14.791], [8.334, 3.45, 10.673], [6.386, 5.443, 11.989], [7.679, 5.141, 12.956], [1.689, 5.843, 12.296], [1.849, 1.306, 10.42], [10.331, 5.324, 7.582], [5.266, 2.81, 10.377], [0.892, 5.018, 10.034], [8.779, 2.544, 9.337], [5.344, 4.248, 12.575], [3.7, 4.014, 5.903], [5.707, 8.511, 9.14], [6.725, 1.989, 12.408], [2.029, 6.617, 21.081], [5.526, -0.066, 22.608], [0.278, 0.247, 20.782], [5.526, 2.741, 22.546], [6.342, 3.409, 16.464], [9.03, 1.366, 21.076], [5.335, 0.154, 17.369], [3.772, 1.552, 17.096], [2.026, -0.066, 22.604], [3.943, 2.979, 18.471], [5.47, 9.416, 18.966], [5.53, 7.994, 22.554], [5.53, 6.618, 21.085], [0.697, 4.521, 17.409], [2.044, 9.486, 18.983], [3.78, 9.282, 22.18], [2.061, 6.888, 18.748], [0.28, 9.284, 22.178], [7.243, 1.032, 17.19], [3.778, 0.248, 20.788], [9.029, 5.181, 22.606], [5.524, 5.18, 22.608], [7.283, 8.026, 20.603], [2.078, 0.312, 17.507], [0.278, 5.5, 20.786], [9.286, 0.267, 16.699], [5.44, 6.811, 18.922], [2.027, 5.18, 22.602], [3.778, 5.501, 20.786], [2.025, 2.741, 22.541], [7.278, 5.502, 20.793], [7.884, 9.283, 12.564], [3.772, 2.77, 20.591], [0.276, 4.03, 22.17], [3.614, 9.557, 16.971], [0.278, 8.021, 20.6], [3.492, 4.45, 17.198], [10.632, 2.87, 18.449], [3.775, 4.031, 22.172], [5.527, 1.366, 21.079], [9.082, 1.562, 18.88], [3.961, 6.892, 16.852], [7.28, 9.284, 22.184], [5.498, 1.604, 18.952], [2.027, 1.366, 21.072], [7.217, 8.052, 18.485], [2.032, 7.992, 22.55], [9.027, 2.742, 22.545], [0.274, 2.772, 20.588], [2.115, 5.973, 16.747], [5.498, 5.509, 17.063], [0.257, 8.281, 18.471], [8.834, 9.274, 18.145], [7.277, 2.775, 20.593], [7.279, 0.251, 20.794], [9.03, 7.993, 22.558], [10.381, 0.042, 14.742], [8.14, 9.755, 15.266], [7.277, 4.031, 22.177], [7.232, 2.754, 18.419], [3.823, 8.174, 18.496], [9.167, 6.881, 18.982], [9.033, -0.065, 22.605], [9.307, 5.622, 17.22], [2.023, 1.924, 18.938], [5.676, 4.136, 18.66], [8.839, 4.0, 18.322], [0.464, 1.634, 16.906], [3.787, 8.024, 20.598], [0.259, 7.013, 16.864], [9.03, 6.62, 21.086], [0.48, 7.996, 13.229], [6.206, 5.89, 15.097], [6.908, 1.928, 15.26], [6.253, 8.776, 16.826], [6.296, 8.718, 14.777], [5.612, 0.468, 15.155], [8.82, 2.047, 15.487], [9.43, 8.989, 13.873], [0.225, 2.062, 14.166], [0.509, 9.641, 17.003], [7.374, 6.352, 17.349]]}, "run_times": ["melt and quench of 2 cells with the learned potential PET-MAD, 64 runs (155 atoms): 1,879 to 5,284 s each on 4 vCPUs (AMD EPYC, Intel Xeon).", "r²SCAN relaxation, 128 runs (155 atoms): 81 to 1,087 s each on 16 vCPUs (AMD EPYC, Intel Xeon).", "HSE06 single point, 4 runs (155 atoms): 502 to 830 s each on 16 vCPUs (AMD EPYC, Intel Xeon)."]}